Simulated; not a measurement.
{"formula": "C26H16N4O4", "space_group": "P-1", "property": "orbital make-up of the electronic states", "method": {"name": "r²SCAN+rVV10, with Löwdin's projections of the states", "program": "our DFT code", "known_error": "In our tests on 61 crystals, our DFT code and VASP agreed within 0.05 eV on a centre and 1 point on a share nine times in ten, but another choice of orbitals often changes a share by 10 to 60% of itself, and typically moves a centre by 0.1 eV, or by 0.3 for an early metal's d and 0.7 for a metal's p."}, "notes": ["Our DFT code projects the states on free atoms' orbitals, made orthogonal by Löwdin's method, and our own script averages over energy, so counts and shares are approximate.", "A shell's centre is the mean energy of the middle 80% of its filled states, over all its element's atoms, and its marks are the means around their 10% and 90% points. Its count includes its share of the bonds, so a formally empty shell has one too.", "Energies are from the valence-band top, and states are counted down to −12 eV. A shell may have gaps between its marks, so its centre is a mean and needn't be a level. Weight in a distant band can pull a mark far out, and the centre too.", "The shares of the highest filled and the lowest empty state are means over any states that are degenerate with them. Those within 0.3 eV can differ, since a flatter band nearby can outweigh that state.", "The rest of the states lies in shells that aren't named, such as most elements' outer s, or in no orbital, as between the atoms."], "caution": "Some of these results are doubtful; see the notes after them.", "values": {"filled_shells": {"C 2p": {"electrons_per_atom": 2.6, "centre_eV": -4.93, "lower_mark_eV": -9.5, "upper_mark_eV": -1.0}, "H 1s": {"electrons_per_atom": 0.7, "centre_eV": -5.44, "lower_mark_eV": -9.5, "upper_mark_eV": -2.6}, "O 2p": {"electrons_per_atom": 4.6, "centre_eV": -3.2, "lower_mark_eV": -6.5, "upper_mark_eV": -0.8}, "N 2p": {"electrons_per_atom": 3.4, "centre_eV": -4.12, "lower_mark_eV": -10.3, "upper_mark_eV": -0.3}}, "shares_within_0.3_eV_of_the_valence_band_top_percent": {"N 2p": 45, "C 2p": 36, "H 1s": 5, "O 2p": 3, "the rest": 12}, "shares_within_0.3_eV_of_the_conduction_band_bottom_percent": {"C 2p": 75, "O 2p": 22, "N 2p": 1, "the rest": 2}, "shares_of_the_highest_filled_state_percent": {"C 2p": 56, "N 2p": 28, "O 2p": 7, "H 1s": 3, "the rest": 8}, "shares_of_the_lowest_empty_state_percent": {"C 2p": 75, "O 2p": 22, "the rest": 2}}, "structure": {"cell": {"a": 5.465, "b": 7.217, "c": 12, "alpha": 76.47, "beta": 87.36, "gamma": 88.74}, "sites": [["C", "2i", 0.0213, 0.0572, 0.0392], ["C", "2i", 0.0914, 0.6643, 0.878], ["C", "2i", 0.0911, 0.3234, 0.3914], ["C", "2i", 0.1316, 0.7677, 0.5761], ["C", "2i", 0.1331, 0.7847, 0.9588], ["C", "2i", 0.1648, 0.4098, 0.2684], ["C", "2i", 0.1721, 0.2648, 0.5912], ["C", "2i", 0.1876, 0.8379, 0.46], ["C", "2i", 0.2176, 0.0111, 0.1131], ["C", "2i", 0.2451, 0.3387, 0.4775], ["C", "2i", 0.27, 0.1341, 0.191], ["C", "2i", 0.3236, 0.742, 0.0329], ["C", "2i", 0.3656, 0.8549, 0.1099], ["H", "2i", 0.0656, 0.5438, 0.2389], ["H", "2i", 0.2589, 0.7872, 0.6391], ["H", "2i", 0.2914, 0.275, 0.6596], ["H", "2i", 0.3581, 0.9124, 0.4318], ["H", "2i", 0.361, 0.4372, 0.2597], ["H", "2i", 0.4217, 0.4059, 0.4557], ["H", "2i", 0.4427, 0.6207, 0.0315], ["H", "2i", 0.5169, 0.822, 0.1667], ["O", "2i", 0.2223, 0.527, 0.8718], ["O", "2i", 0.4476, 0.1106, 0.2508], ["N", "2i", 0.0409, 0.8226, 0.3766], ["N", "2i", 0.1099, 0.2884, 0.1908]], "relaxed_in": "r²SCAN+rVV10", "starting_structure": "a measured one from the Crystallography Open Database"}, "ground_state": {"method": "r²SCAN+rVV10", "program": "our DFT code", "energy_above_hull_meV_per_atom": 211, "magnetic_order": "none"}, "notes_on_the_results": {"notes": ["What a shell has below the lowest energy that is counted, as in the 2s bands of N, O and F, is left out, so its count can be short. That limit may run through a band here, so the marks and centres of N 2p may depend on it.", "The remaining notes are on the crystal's structure and ground state.", "Its volume ends 7% smaller than in the measured structure from which it began. The calculation leaves out thermal and zero-point expansion.", "In our tests on crystals of molecules, so narrow a gap in r²SCAN+rVV10 was typically 25 to 40% narrower than HSE06's, which may itself be too narrow."]}, "run_times": {"this_property": ["Our DFT code, r²SCAN+rVV10 single point with density of states (50 atoms, 60 k-points, 400-point k-mesh for the density of states): 99 s on 16 vCPUs (AMD EPYC)."]}}